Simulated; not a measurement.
{"formula": "ScV2Al4", "space_group": "I4/mmm", "property": "magnetic ground state among collinear orders", "method": {"name": "r²SCAN", "program": "dft", "known_error": "On metals of V to Ni other than oxides and halides in our tests, it told rightly whether a magnet has a net moment or is an antiferromagnet in 82 of 96, made strong magnets' net moments 14% too large on average, and gave moments to 13 of 22 that have no magnetic order. Its competing phases and elements may have used one too. Put on one zero, their energies agreed within 0.13 meV per atom in nine of ten, but about one magnetic run in fifty ended in another state."}, "notes": ["The moments are spins alone, and a site's is that within a sphere whose radius is about 0.4 of its atom's shortest bond.", "Plain r²SCAN's moments in the antiferromagnetic metals that we tested were about right where the measured ones are large, but 1 to 2 μB too high where those are about 2 μB or less. Plain r²SCAN also gives moments, small or large, to many metals that have no magnetic order."], "caution": "Some of these results are doubtful; see the notes after them.", "values": {"magnetic_order": "antiferromagnetic", "kind_of_order_is_decided_in_this_method": true, "net_moment_μB_per_formula_unit": 0.0, "site_moments_μB": {"V": [1.57, -1.57]}, "list_of_orders": [{"order": "the ground state's order (spins opposed in all of the V–V pairs at 2.61 Å and none at 4.67 Å)", "energy_meV_per_magnetic_atom": -149}, {"order": "spins opposed in all of the V–V pairs at 2.61 Å and all at 4.67 Å (0.4 μB on V)", "energy_meV_per_magnetic_atom": -0.7}, {"order": "no moments", "energy_meV_per_magnetic_atom": 0}]}, "structure": {"cell": {"a": 6.597, "c": 5.211}, "sites": [["Sc", "2a", 0, 0, 0], ["V", "4d", 0, 0.5, 0.25], ["Al", "8h", 0.3015, 0.3015, 0]], "relaxed_in": "r²SCAN", "starting_structure": "a calculated one, made by putting other elements into a structure from the Materials Project or the Crystallography Open Database and relaxing it with the learned potential PET-OMat"}, "ground_state": {"method": "r²SCAN", "program": "dft", "energy_above_hull_meV_per_atom": 0}, "notes_on_the_results": {"notes": ["By their coarse meshes of k-points, the list's energies can be several meV off.", "Spins are opposed in all of the V–V pairs at 2.61 Å. The spins form alternating (001) layers, 2.6 Å apart. Only some starts reach its moments, and DFT often gives such a metal moments that the real one lacks, so this one's may not be real.", "This is the lowest state found from 17 collinear starts. The list's distances and energies, per V, are from rougher runs with fewer k-points, on one structure close to the final one. With the two compared states relaxed and with the full k-points, this state lies 133 meV per V below the state without moments."]}}